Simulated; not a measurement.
{"formula": "Rb4KMg3F12", "space_group": "Im-3m", "property": "magnetic ordering temperature, exchange couplings and magnons", "method": {"name": "r²SCAN linear response, with a classical Monte Carlo", "program": "The DFT code and UppASD 6.0.2"}, "notes": ["These values belong to the calculated collinear order, which may well not be the real one, and another order would have others.", "The spins are turned slightly, with all the electrons free to relax, and the energy is mapped on E = −Σ J e·e over pairs of unit vectors, so a positive J favours parallel spins.", "The Curie–Weiss temperature is much rougher than an ordering temperature, and can have the wrong sign where couplings compete.", "A coupling's neighbours are the number of such pairs that an atom of its first site has, on average.", "An element's sites are numbered as they come in the structure.", "The remaining notes are on the crystal's structure and ground state.", "Without a U, r²SCAN can turn an insulating oxide or halide with moments into a metal.", "r²SCAN can give a metal moments that are too large, or that the real one lacks, and can choose the wrong order."], "caution": "Some of these results are doubtful; see the notes after them.", "structure": {"cell": {"a": 8.521}, "sites": [["Rb", "8c", 0.25, 0.25, 0.25], ["K", "2a", 0, 0, 0], ["Mg", "6b", 0, 0.5, 0.5], ["F", "12d", 0.25, 0, 0.5], ["F", "12e", 0.2817, 0, 0]], "relaxed_in": "r²SCAN", "starting_structure": "a calculated one from the Alexandria database"}, "values": {"curie_temperature_K": 32, "mean_field_temperature_K": 50, "curie_weiss_temperature_K": 48, "model_keeps_the_order": true, "magnon_bandwidth_meV": 546, "spin_wave_stiffness_meV_Å2": 369, "exchange_stiffness_pJ_per_m": 0.48, "mean_spins_with_what_they_induce_μB": {"F1": 0.1, "F2": 0.06}, "chief_couplings": [{"pair": "F1–F2", "distance_Å": 2.83, "neighbours": 4, "J_meV": 1.89}, {"pair": "F1–F2", "distance_Å": 4.27, "neighbours": 4, "J_meV": 0.47}, {"pair": "F1–F2", "distance_Å": 5.84, "neighbours": 4, "J_meV": 0.71}, {"pair": "F1–F1", "distance_Å": 3.01, "neighbours": 4, "J_meV": 0.97}, {"pair": "F1–F1", "distance_Å": 4.26, "neighbours": 2, "J_meV": 1.83}, {"pair": "F1–F1", "distance_Å": 5.22, "neighbours": 8, "J_meV": -0.55}, {"pair": "F2–F2", "distance_Å": 3.4, "neighbours": 4, "J_meV": 0.39}, {"pair": "F2–F2", "distance_Å": 3.72, "neighbours": 1, "J_meV": 0.96}, {"pair": "F2–F2", "distance_Å": 5.01, "neighbours": 8, "J_meV": -0.48}]}, "ground_state": {"method": "r²SCAN", "program": "dft", "energy_above_hull_meV_per_atom": 74, "magnetic_order": "ferromagnetic", "kind_of_order_is_decided_in_this_method": false}, "notes_on_the_results": {"notes": ["No d or f shell in it has a moment of over 0.25 μB, so the model takes the atoms with the largest moments for its spins. Such moments needn't act as rigid spins, so its temperatures may be far off.", "An oxide or a halide without a gap is often a false metal, whose couplings can be far from the real crystal's.", "In this calculation it is a metal.", "All of one atom's couplings add up to: F1 +14.9, F2 +10.2 meV. The model fades them out between 12 and 24 Å, and each sum is of the faded ones, though the chief couplings are given whole. Couplings that aren't listed change these sums markedly.", "In the model this order is stable against every small turn, so no spiral, canting or other order lies lower.", "Moments this small change their size as they turn, which the model leaves out, so the temperatures may be wrong by a factor of two or more. Couplings that oppose this order cancel 36% of those that favour it. The Monte Carlo's figure is sensitive to errors in that share.", "The magnons are from linear spin-wave theory without anisotropy. The higher magnons would be broadened by the electrons' spin flips. The model holds these small moments at a fixed size, so its magnons may be far off.", "The response is on a k-mesh of 343 points, with a smearing of 0.1 eV.", "A metal's distant couplings converge slowly. In our test on 142 metals of up to 16 atoms, by the force theorem, a k-mesh 1.5 times as fine, with the couplings faded out by 36 Å, changed the mean-field temperature by a median 1%. It changed those stiffnesses and magnon speeds that we would give as values by a median 3%, and one in ten by over 14%, and it reversed the order's stability against small turns in 9 of the metals.", "The remaining notes are on the crystal's structure and ground state.", "The magnetic order is undecided, since the lowest states are too close to rank with confidence.", "The ground state's Fermi level lies less than 0.1 eV below a gap of about 7.8 eV, with 1 hole between them for every 20 atoms. A functional without exact exchange, or a high symmetry, can spread out a carrier that the real crystal traps."]}, "run_times": {"this_property": ["r²SCAN single point (20 atoms, 4×4×4 k-mesh, spin-polarised, light settings): 6 s on 4 vCPUs (AMD EPYC).", "r²SCAN single point with exchange couplings (20 atoms, 7×7×7 k-mesh, spin-polarised): 13 min on 8 vCPUs (Intel Xeon).", "UppASD, classical Heisenberg Monte Carlo temperature scan with the model's ground state and spin waves (12 spins and 13,524 couplings per cell, supercells of some thousands of spins): 4.9 min on 2 vCPUs (AMD EPYC).", "Together these used 1.9 vCPU-hours."]}}